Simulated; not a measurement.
{"formula": "CaAl2F8", "space_group": "C2/c", "property": "effective masses", "method": {"name": "r²SCAN without spin–orbit coupling or phonons, as the bare bands' conductivity masses, averaged over each edge's carriers at 300 K", "program": "The DFT code and BoltzTraP2 26.3.1", "known_error": "We have no test on bands as narrow as its holes', whose masses depend strongly on the functional, and whose real carriers often hop as small polarons, while in our tests the electrons' masses of 12 semiconductors were 8% off HSE06's."}, "notes": ["A carrier's mass is the harmonic mean over directions.", "The distance to the next band is the least at one k-point, among the states within 0.1 eV of the edge.", "Coordinates of k are in the reciprocal axes of the conventional cell.", "The remaining notes are on the crystal's structure and ground state.", "The gap of a halide in r²SCAN is typically 25 to 35% too narrow, by our tests."], "values": {"electron_mass_mₑ": 0.59, "electron_masses_by_direction_mₑ": {"at 16° from [10−1]": 0.56, "along b": 0.6, "at 23° from [101]": 0.61}, "electron_density_of_states_mass_mₑ": 0.59, "effective_density_of_conduction_states_at_300_K_per_cm3": 1.1e+19, "conduction_bottom_at": "Γ", "distance_to_the_next_conduction_band_eV": 1.49, "hole_mass_mₑ": 7.2, "hole_masses_by_direction_mₑ": {"along b": 3.9, "at 3° from [10−1]": 10, "at 10° from [101]": 16}, "hole_density_of_states_mass_mₑ": 6.9, "effective_density_of_valence_states_at_300_K_per_cm3": 4.5e+20, "valence_top_at": "zone-boundary point k = (0, 1, 0)", "distance_to_the_next_valence_band_eV": 0.0}, "structure": {"cell": {"a": 6.694, "b": 10.812, "c": 7.459, "beta": 91.68}, "sites": [["Ca", "4e", 0, 0.0345, 0.25], ["Al", "4c", 0.25, 0.25, 0], ["Al", "4e", 0, 0.3714, 0.25], ["F", "8f", 0.0374, 0.3518, 0.0103], ["F", "8f", 0.0793, 0.1218, 0.9674], ["F", "8f", 0.1915, 0.4751, 0.2866], ["F", "8f", 0.1925, 0.2387, 0.2417]], "relaxed_in": "r²SCAN", "starting_structure": "a calculated one from the Alexandria database"}, "ground_state": {"method": "r²SCAN", "program": "dft", "energy_above_hull_meV_per_atom": 72, "magnetic_order": "none"}, "run_times": {"this_property": ["r²SCAN single point with band energies, 5 runs (22 atoms, 45 k-points): from 11 s (bands at 63 k-points) to 35 s (bands at 320 k-points) on 16 vCPUs, summing to 2.1 min.", "BoltzTraP2, band interpolation and Boltzmann transport (22 atoms, 9 bands, 488 irreducible k-points): 6 s on 4 vCPUs (AMD EPYC).", "Together these used 34 vCPU-minutes."]}}